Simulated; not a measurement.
{"formula": "LaRhCuSn2", "space_group": "P4/nmm", "property": "plasma frequency and Fermi velocity", "method": {"name": "r²SCAN", "program": "The DFT code and BoltzTraP2 26.3.1", "known_error": "In our tests on 28 metals, its plasma frequencies missed the measured ones by 13% in the median and were mostly too high, most of all in the magnets Fe and FeSn, at 1.7 and 2.6 times the measured."}, "notes": ["BoltzTraP2 interpolated the bands from 11265 irreducible k-points. The sums over the Fermi surface are at 300 K, without spin–orbit coupling. The plasma frequency is Drude's, unscreened. All electrons are taken to have one mean free path λ, which isn't calculated. Correlations that make electrons heavier are left out."], "values": {"plasma_frequency_eV": 4.1, "rms_fermi_velocity_1e5_m_per_s": 5.5, "resistivity_times_mean_free_path_1e-16_ohm_m2": 17.3, "lowest_plasma_frequency_eV": 3.87, "highest_plasma_frequency_eV": 4.21, "resistivity_times_mean_free_path_along_best_axis_1e-16_ohm_m2": 16.2, "resistivity_times_mean_free_path_along_worst_axis_1e-16_ohm_m2": 20.2}, "structure": {"origin_choice": 2, "cell": {"a": 4.469, "c": 10.784}, "sites": [["La", "2c", 0.25, 0.25, 0.2423], ["Rh", "2a", 0.75, 0.25, 0], ["Cu", "2c", 0.25, 0.25, 0.6333], ["Sn", "2b", 0.75, 0.25, 0.5], ["Sn", "2c", 0.25, 0.25, 0.87]], "relaxed_in": "r²SCAN", "starting_structure": "a calculated one from the Open Quantum Materials Database"}, "ground_state": {"method": "r²SCAN", "program": "dft", "energy_above_hull_meV_per_atom": 30, "magnetic_order": "none"}, "notes_on_the_results": {"notes": ["The plasma frequency is 4.21 eV in the ab plane and 3.87 along c, with a root mean square of 4.10. On their own k-mesh, these sums have 0.46 states per eV and atom at the Fermi level.", "The resistivity times λ is 16.2 × 10⁻¹⁶ Ω m² in the ab plane and 20.2 along c, with a harmonic mean of 17.3."]}, "run_times": {"this_property": ["r²SCAN single point with band energies (10 atoms, 200 k-points, bands at 50 k-points): 34 s on 4 vCPUs (Intel Xeon).", "r²SCAN single point with band energies, 24 runs (10 atoms, 200 k-points): from 12 s (bands at 252 k-points) to 1.7 min (bands at 1,252 k-points) on 16 vCPUs, summing to 15 min.", "BoltzTraP2, band interpolation and Boltzmann transport, 5 runs (10 atoms, 6 bands): from 5 s (50 irreducible k-points) to 25 s (1,560 irreducible k-points) on 4 vCPUs (AMD EPYC), summing to 49 s.", "BoltzTraP2, band interpolation and Boltzmann transport, 2 runs (10 atoms, 6 bands): 93 s (4,158 irreducible k-points) and 10 min (11,265 irreducible k-points) on 32 vCPUs.", "Together these used 10 vCPU-hours."]}}